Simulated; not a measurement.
{"formula": "MgNi2As2", "space_group": "C2/m", "property": "plasma frequency and Fermi velocity", "method": {"name": "r²SCAN", "program": "The DFT code and BoltzTraP2 26.3.1", "known_error": "In our tests on 28 metals, its plasma frequencies missed the measured ones by 13% in the median and were mostly too high, most of all in the magnets Fe and FeSn, at 1.7 and 2.6 times the measured."}, "notes": ["BoltzTraP2 interpolated the bands from 826 irreducible k-points. The sums over the Fermi surface are at 300 K, without spin–orbit coupling. The plasma frequency is Drude's, unscreened. All electrons are taken to have one mean free path λ, which isn't calculated. Correlations that make electrons heavier are left out."], "values": {"plasma_frequency_eV": 4.63, "rms_fermi_velocity_1e5_m_per_s": 5.41, "resistivity_times_mean_free_path_1e-16_ohm_m2": 13.0, "lowest_plasma_frequency_eV": 3.97, "highest_plasma_frequency_eV": 5.3, "resistivity_times_mean_free_path_along_best_axis_1e-16_ohm_m2": 10.5, "resistivity_times_mean_free_path_along_worst_axis_1e-16_ohm_m2": 15.8}, "structure": {"cell": {"a": 5.245, "b": 6.249, "c": 5.158, "beta": 114.62}, "sites": [["Mg", "2a", 0, 0, 0], ["Ni", "4h", 0, 0.2056, 0.5], ["As", "4i", 0.3994, 0, 0.7313]], "relaxed_in": "r²SCAN", "starting_structure": "a calculated one from the Alexandria database"}, "ground_state": {"method": "r²SCAN", "program": "dft", "energy_above_hull_meV_per_atom": 121, "magnetic_order": "none"}, "notes_on_the_results": {"notes": ["The plasma frequency is 5.30 eV at 4° from the normal to the ab plane, 4.53 along b and 3.97 at 4° from a, with a root mean square of 4.63. On their own k-mesh, these sums have 0.43 states per eV and atom at the Fermi level.", "The resistivity times λ is 10.5 × 10⁻¹⁶ Ω m² at 5° from the normal to the ab plane, 13.8 along b and 15.8 at 5° from a, with a harmonic mean of 13.0."]}, "run_times": {"this_property": ["r²SCAN single point with band energies, 2 runs (5 atoms, 600 k-points): 15 s (bands at 280 k-points) and 16 s (bands at 320 k-points) on 4 vCPUs (AMD EPYC).", "r²SCAN single point with band energies (5 atoms, 600 k-points, bands at 826 k-points): 9 s on 16 vCPUs (AMD EPYC).", "BoltzTraP2, band interpolation and Boltzmann transport, 2 runs (5 atoms, 4 bands): 7 s (280 irreducible k-points) and 8 s (826 irreducible k-points) on 4 vCPUs (Intel Xeon).", "Together these used 5.5 vCPU-minutes."]}}